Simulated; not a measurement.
{"formula": "ScF3", "space_group": "Pm-3m", "property": "relaxed structure and formation energy", "method": {"name": "r²SCAN", "program": "dft", "known_error": "On oxides and halides in our tests, it missed measured formation enthalpies by 0.07 eV per atom and volumes by 1% on average. Its competing phases and elements may have used any of our builds. Put on one zero, their energies agreed within 0.13 meV per atom in nine of ten, but about one magnetic run in fifty ended in another state."}, "notes": ["A learned potential took the relaxation's first steps, and DFT finished it. No distortion of lower symmetry was looked for, except any that an order of spins or orbitals brings, so the crystal may be unstable against one.", "The hull is built from a list of measured and predicted phases of these elements, in the same method. Most of those were relaxed by a learned potential and then loosely by DFT, which in a few left the potential's cell as it was.", "In our tests the cohesive energies of 22 transition metals missed by 0.4 eV per atom on average, and a compound carries its elements' errors in proportion.", "The formation energy is relative to hcp Sc (ferromagnetic in r²SCAN, unlike the real metal; the moments lower that metal by about 40 meV per Sc atom) and F₂ molecules.", "The gap of a halide in r²SCAN is typically 25 to 35% too narrow, by our tests."], "structure": {"cell": {"a": 4.03}, "sites": [["Sc", "1a", 0, 0, 0], ["F", "3d", 0.5, 0, 0]], "relaxed_in": "r²SCAN", "before_relaxation": {"source": "a calculated one from the Materials Project", "space_group": "R32", "cell": {"a": 5.745, "c": 7.068}, "sites": [["Sc", "3a", 0, 0, 0], ["F", "9e", 0.4884, 0, 0.5]]}}, "values": {"formation_energy_eV_per_atom": -4.256, "energy_above_hull_meV_per_atom": 0, "cohesive_energy_eV_per_atom": 5.92, "band_gap_eV": 6.98, "gap_is_direct": false, "least_direct_gap_eV": 7.5, "density_g_per_cm3": 2.59, "volume_Å3_per_atom": 16.37, "magnetic_order": "none", "dimensions_of_bonding": 3, "is_polar": false, "nearest_neighbours_Å": {"Sc–F": 2.02}, "neighbours": {"Sc": "6 F at 2.02 Å [ScF₆ octahedron]", "F": "2 Sc at 2.02 Å (180° apart)"}, "lowest_mixture_of_other_formulas": [{"formula": "F2", "space_group": "C2/c", "share_of_atoms": 0.75, "formation_energy_eV_per_atom": -0.048, "structure_is_from": "the Materials Project"}, {"formula": "Sc", "share_of_atoms": 0.25}], "energy_above_that_mixture_meV_per_atom": -4220}, "measured": ["Measured at 300 K: a = 4.012 Å (Hu et al., Journal of the American Chemical Society, 2014; COD 4127282). The relaxed volume is 1.4% larger.", "The measured enthalpy of formation is −4.221 ± 0.021 eV per atom, at 298 K, by fluorine calorimetry, taken here to be of the form with space group Pm-3m (quoted by Nikitin et al., 2023).", "The measured bulk modulus is 61 ± 3 GPa, at about 298 K, by high-pressure x-ray diffraction, on a powder (Baxter, thesis, 2020).", "The measured hardness is 2.58 GPa, a Vickers hardness, under 0.3 N, at room temperature, by microindentation, on a single crystal (Karimov et al., Crystals, 2019).", "The measured pressure of the first change of structure is 0.7 GPa, to a rhombohedral phase with tilted octahedra, at room temperature (quoted by Bird et al., arXiv:1911.12695, 2019).", "The measured melting point is 1822 K (quoted by Karimov et al., Crystals, 2019).", "The measured mean linear thermal expansion is −3.4 × 10⁻⁶/K, a mean over that range, from 300 to 800 K (quoted by Wang et al., arXiv:1612.02755, 2016).", "The measured highest infrared-active phonon that isn't an LO mode is 520 cm⁻¹, by infrared absorption (Piskunov et al., Physical Review B, 2016).", "The measured refractive index is 1.4, for light of 589 nm, by refractometry, on a single crystal (Karimov et al., Crystals, 2019).", "The measured isotropic chemical shift of its F atoms is about −36 ppm, relative to CFCl₃, by magic-angle-spinning NMR, on a powder (Sadoc et al., arXiv:1105.1645, 2011).", "A measured enthalpy of formation is usually for about 298 K, and from the elements in their standard states. It includes zero-point motion and the heat that the compound and its elements take up from 0 K, which a calculated formation energy leaves out.", "Measured: cohesive energy 5.86 eV per atom (heats of formation).", "Measured: density 2.5 g/cm³.", "Measured: density 2.53 g/cm³ (293 K).", "Measured: formation enthalpy -389.4 kcal/mol (298 K).", "Measured: formation enthalpy -1629.2 kJ/mol (298 K).", "Measured: formation enthalpy -389.4 kcal/mol, or -4.222 eV/atom (298 K).", "Measured: volume 16.15 Å³/atom (300 K, diffraction)."], "notes_on_the_results": {"notes": ["The crystal's relaxation began in space group R32 with 4 atoms in the primitive cell, and ended within 0.03 Å of the higher symmetry of space group Pm-3m.", "Through its 6 F, Sc shares corners with 6 Sc (Sc–F–Sc 180°).", "Another structure of this formula, one from the Materials Project in space group R-3c, is level with the crystal, and has nearly the same volume.", "The relaxed crystal is itself among the listed phases, one from the Materials Project, and the Materials Project or the COD lists a sample in its space group.", "No moments survive from a start with parallel spins.", "The band gap is indirect, from R to Γ. The least direct gap lies at Γ."]}, "run_times": {"relaxation_and_ground_state": ["r²SCAN single point, 2 runs (4 atoms): 4 s (9×9×9 k-mesh) and 6 s (128 k-points, spin-polarised) on 4 vCPUs (AMD EPYC).", "r²SCAN relaxation (4 atoms, 128 k-points, 6 steps): 8 s on 4 vCPUs (AMD EPYC).", "r²SCAN single point with band energies, 2 runs (4 atoms, 128 k-points): 4 s (bands at 4 k-points) and 5 s (bands at 45 k-points) on 4 vCPUs (AMD EPYC).", "Together these used 1.8 vCPU-minutes."]}}